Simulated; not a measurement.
{"formula": "Sr2(SO3)(SO4)", "space_group": "Cm", "property": "band gap", "method": {"name": "HSE06, without phonons or spin–orbit coupling, but for the values that name the coupling", "program": "dft"}, "notes": ["HSE06's band edges were sought on its k-mesh, at points where the ground state's bands lie at or near their edges, and where its own levels pointed to a narrower gap. So a place that symmetry doesn't fix is usually taken from those bands, and is only rough.", "Coordinates of k are in the reciprocal axes of the conventional cell."], "values": {"band_gap_eV": 6.65, "gap_type": "indirect", "valence_top_at": "near k = (0.62, 0.01, 0.2)", "conduction_bottom_at": "zone-boundary point k = (0.5, 0.5, 0)", "least_direct_gap_eV": 6.69, "least_direct_gap_at": "zone-boundary point k = (0.5, 0.5, 0)", "band_gap_with_spin_orbit_eV": 6.64}, "structure": {"cell": {"a": 8.354, "b": 8.654, "c": 4.893, "beta": 111.24}, "sites": [["Sr", "4b", 0, 0.2286, 0], ["S", "2a", 0.2499, 0, 0.6167], ["S", "2a", 0.7433, 0, 0.3843], ["O", "2a", 0.1758, 0, 0.2929], ["O", "2a", 0.4406, 0, 0.7246], ["O", "2a", 0.8534, 0, 0.7093], ["O", "4b", 0.1959, 0.1425, 0.728], ["O", "4b", 0.3, 0.3567, 0.2588]], "relaxed_in": "r²SCAN", "starting_structure": "a calculated one from the Alexandria database"}, "ground_state": {"method": "r²SCAN", "program": "dft", "energy_above_hull_meV_per_atom": 89, "band_gap_eV": 5.65, "magnetic_order": "none"}, "notes_on_the_results": {"notes": ["The gap with spin–orbit coupling is HSE06's, less the 0.01 eV that the coupling takes from the gap in r²SCAN on this structure."], "on_the_method": {"known_error": "In our tests on 19 crystals other than halides to which it gave over 6 eV, HSE06 missed the measured gap, mostly an edge of absorption, by 0.65 eV on average, and was usually too narrow."}}, "run_times": {"this_property": ["HSE06 single point with band energies (11 atoms, 36 k-points, bands at 5 k-points): 13 s on 16 vCPUs (AMD EPYC).", "r²SCAN+SOC single point with band energies (11 atoms, 60 k-points, with a search for the band edges over many further k-points): 21 s on 16 vCPUs (AMD EPYC).", "Together these used 9.1 vCPU-minutes.", "Of these, the runs added for a study of the band edges with spin–orbit coupling (methods run: r²SCAN+SOC) used 5.6 vCPU-minutes.", "A calculation may also rest on runs that weren't added for it."]}}